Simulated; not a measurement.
{"subject": "Diffusion of one H adatom on Mo(211)", "series": ["Adatoms on Mo(211), in which the adatom changes", "H adatoms on metals' bcc (211) faces, in which the substrate's metal changes"], "substrate": "The cell has Mo₈₄ and one adatom, in 10.89 × 13.34 Å at 90°, and is 23.2 Å high. It was cut from the bcc crystal (a = 3.143 Å in r²SCAN+rVV10), with close-packed rows along x, and its lowest 36 atoms are held. The clean slab was relaxed in each semilocal method, also from one random shake, which found nothing lower by over 0.02 eV. No other reconstruction was tried, whatever the real face does.", "method": {"r²SCAN+rVV10": "Plane-wave PAW in the DFT code, with a cutoff of 510 eV (the middle of a smooth one), 3 × 3 k-points centred on Γ, Gaussian smearing of 0.15 eV extrapolated to zero, and a dipole correction. Sites and saddles were run without spin, unless a test of each found a lower magnetic state. Each site and saddle is converged to 0.03 eV/Å on DFT's own forces, and each saddle's DFT curvature along its path is negative or nearly zero, unless a doubt says otherwise. Forces had an SCF tolerance of 1e-6 eV an atom, which is looser than the default. Each energy had the default, and the program's search for lower electronic states. In a magnetic slab that search keeps the order of the slab's moments.", "PBEsol": "Converged in the same way at its own lattice constant (-0.4%), with a cutoff of 510 eV. Its points began at r²SCAN+rVV10's, and it had no search of its own for other sites or paths.", "RPBE": "Converged in the same way at its own lattice constant (+1.0%), with a cutoff of 510 eV. Its points began at r²SCAN+rVV10's, and it had no search of its own for other sites or paths.", "search": "The learned potential PET-MAD-S v1.6.0, corrected to this case's 23 r²SCAN+rVV10 points, proposed the structures. From 9 unlike places it found 3 sites and traced 6 paths between sites. Exchange with the surface's atoms isn't covered. Every energy here is DFT's, but which sites a saddle joins, and the stability of each point in other directions, rest on that corrected potential.", "left_out": "The energies have no zero-point or thermal part, and no spin–orbit coupling. The cell is neutral, and the surface has no defects but those named."}, "known_errors": ["Against 87 measured barriers on flat faces, mostly of metals, r²SCAN+rVV10's median error is 26% (0.08 eV), more often too high than too low, which misses our mark of 20%. Between cases that share an adatom or a substrate and differ by over 0.1 eV, it has the right order in 169 of 186 pairs, with a mean error of 47% of the mean difference. The measurements have errors too, and those of different laboratories sometimes differ severalfold. On the 67 that all three have, the median errors are 25% in r²SCAN+rVV10, 26% in PBEsol and 19% in RPBE.", "Against 26 measured adsorption energies of metal atoms, nearly all on metals, r²SCAN+rVV10's median error is 26% (0.53 eV; always guessing the measured median gives 15%), and it binds too strongly in 21. That misses our mark of 10%.", "A harder search from other starts, begun on another potential, was made for 24 random cases of this sort. It changed none of 31 barriers by over 0.03 eV, and 2 more had a value in only one of the searches. Rearranged structures are only met by chance, and it met one over 0.1 eV below the usual search's lowest in 1 of those cases. In one its lowest site was 1.6 eV (20%) higher.", "In 15 random cases on flat metals, two more layers with a finer k-mesh and more vacuum changed barriers by a mean of 0.01 eV (2% of their mean size) and at most 0.03 eV, and adsorption energies by a mean of 0.04 eV (1% or less of their mean size) and at most 0.14 eV. In 1 case the larger cell gave no barrier. In one more the two cells' lowest sites were unlike structures, 2.8 eV apart.", "In 11 random cases on flat metals, a wider cell changed barriers by a mean of 0.01 eV (3% of their mean size) and at most 0.07 eV, and adsorption energies by a mean of 0.04 eV (1% of their mean size) and at most 0.11 eV. In one more the two cells' lowest sites were unlike structures, 1.1 eV apart."], "meanings": "An adsorption energy is from the clean slab and the free atom, and is negative where the atom binds. A barrier for hopping is the highest saddle on the lowest route that was found from the adatom's lowest site to a copy of it, less that site's energy. A structure counts as rearranged, and not as a site, if an atom of the slab has left its place, or if the adatom lies over 2 Å below where it would touch the slab from above (by covalent radii).", "doubts": ["Some of these results are doubtful; see the notes after them."], "energies_eV": {"barrier for hopping, in the easiest direction": {"r²SCAN+rVV10": 0.418, "PBEsol": 0.326, "RPBE": 0.383}, "barrier for hopping, in any other direction": {"r²SCAN+rVV10": 0.489, "PBEsol": 0.4, "RPBE": 0.481}, "adsorption energy": {"r²SCAN+rVV10": -3.24, "PBEsol": -3.209, "RPBE": -2.977}}, "agreement_between_methods": ["The barrier for hopping spans 0.092 eV among these 3 methods, or 24% of their mean size.", "The adsorption energy spans 0.263 eV among these 3 methods, or 8% of their mean size.", "They agree on the sign of each energy that more than one of them gives."], "rates_per_second": {"about": "At 25, 100, 250 and 400 °C, for crossing one copy of that saddle from the site that its barrier counts from, by transition-state theory with no tunnelling or recrossing. Every method takes r²SCAN+rVV10's prefactors, which treat the adatom alone, on a held slab, as a quantum harmonic oscillator. The prefactors haven't been checked against measurements, and an error of 0.1 eV in a barrier changes a rate 49-fold at 25 °C and 5.6-fold at 400 °C.", "hopping, in the easiest direction": {"prefactor": "4.1e13, 3.2e13, 2.6e13, 2.3e13 (from vibrations of 11.4, 35.7 and 39.0 THz at the site, and 19.7 and 41.4 THz across the saddle)", "r²SCAN+rVV10": "3.5e6, 7.3e7, 2.4e9, 1.7e10", "PBEsol": "1.3e8, 1.3e9, 1.9e10, 8.4e10", "RPBE": "1.4e7, 2.2e8, 5.2e9, 3.1e10", "fastest_over_slowest": "36, 17, 7.7, 4.9"}, "hopping, in any other direction": {"prefactor": "3.1e13, 2.5e13, 2.1e13, 1.9e13 (from vibrations of 11.4, 35.7 and 39.0 THz at the site, and 29.0 and 34.9 THz across the saddle)", "r²SCAN+rVV10": "1.7e5, 6.3e6, 4.0e8, 4.1e9", "PBEsol": "5.5e6, 1.0e8, 2.9e9, 1.9e10", "RPBE": "2.3e5, 8.1e6, 4.8e8, 4.7e9", "fastest_over_slowest": "32, 16, 7.2, 4.6"}}, "routes_in_r²SCAN+rVV10": {"barrier for hopping, in the easiest direction": "The route runs across the close-packed rows. On the corrected potential the route has 3 moves, of 1.3, 2.1 and 1.3 Å, and advances by (0.0, -4.5) Å.", "barrier for hopping, in any other direction": "The route runs along the close-packed rows. On the corrected potential the route has 4 moves, of 1.3, 1.6, 2.0 and 1.3 Å, and advances by (-2.7, 0.0) Å."}, "sites_and_saddles_in_r²SCAN+rVV10": {"lowest site": {"nearest_neighbours_A": "2 Mo at 1.89", "height_over_the_clean_slab's_outermost_atom_A": 1.38, "most_displaced_atom_of_the_slab": "Mo, by 0.06 Å", "adatom's_Bader_charge_e": -0.5, "adatom's_Hirshfeld_moment_muB": 0.0, "cell's_moment_muB": 0.27, "change_in_the_work_function_eV": 0.06, "atoms_around_the_adatom_A": "H 0.00 0.00 0.00; Mo -1.32 0.00 -1.35; Mo 1.36 0.00 -1.32; Mo 0.43 2.22 -2.48; Mo 0.43 -2.22 -2.48; Mo -0.53 0.00 -3.73; Mo -2.30 2.22 -2.47; Mo -2.30 -2.23 -2.47"}, "saddle of the hop in the easiest direction": {"energy_over_the_lowest_site_eV": 0.418, "nearest_neighbours_A": "1 Mo at 1.85, 1 Mo at 2.04", "height_over_the_clean_slab's_outermost_atom_A": 0.65, "most_displaced_atom_of_the_slab": "Mo, by 0.05 Å", "adatom's_Bader_charge_e": -0.44, "adatom's_Hirshfeld_moment_muB": 0.0, "cell's_moment_muB": 0.08, "change_in_the_work_function_eV": -0.02, "adatom's_rough_share_of_the_motion_along_the_path": 0.99, "atoms_around_the_adatom_A": "H 0.00 0.00 0.00; Mo -0.69 -0.25 -1.70; Mo 0.30 1.92 -0.64; Mo 0.27 -2.47 -0.64; Mo 2.08 -0.27 -1.76; Mo -2.49 1.99 -0.65; Mo -2.48 -2.51 -0.65; Mo 3.01 1.96 -0.66; Mo 1.09 1.96 -3.00; Mo -3.41 -0.26 -1.74; Mo -1.64 1.96 -3.00; Mo 3.01 -2.49 -0.66; Mo 1.08 -2.48 -3.00"}, "saddle of the hop in another direction": {"energy_over_the_lowest_site_eV": 0.489, "nearest_neighbours_A": "1 Mo at 1.92, 1 Mo at 1.96", "height_over_the_clean_slab's_outermost_atom_A": 0.48, "most_displaced_atom_of_the_slab": "Mo, by 0.05 Å", "adatom's_Bader_charge_e": -0.45, "adatom's_Hirshfeld_moment_muB": 0.0, "cell's_moment_muB": 0.08, "change_in_the_work_function_eV": -0.02, "adatom's_rough_share_of_the_motion_along_the_path": 0.95, "atoms_around_the_adatom_A": "H 0.00 0.00 0.00; Mo 1.00 -0.56 -1.55; Mo -0.82 1.71 -0.49; Mo -1.74 -0.54 -1.55; Mo 1.96 1.69 -0.47; Mo -0.79 -2.79 -0.48; Mo 0.03 1.69 -2.84; Mo 1.96 -2.78 -0.48; Mo -3.50 1.71 -0.47; Mo 0.04 -2.76 -2.83; Mo 3.72 -0.54 -1.57"}, "other site 1": {"energy_over_the_lowest_site_eV": 0.188, "nearest_neighbours_A": "1 Mo at 1.92, 1 Mo at 1.98, 1 Mo at 2.13", "height_over_the_clean_slab's_outermost_atom_A": 0.74, "most_displaced_atom_of_the_slab": "Mo, by 0.05 Å", "adatom's_Bader_charge_e": -0.5, "adatom's_Hirshfeld_moment_muB": 0.0, "cell's_moment_muB": 0.24, "change_in_the_work_function_eV": 0.0, "atoms_around_the_adatom_A": "H 0.00 0.00 0.00; Mo 1.34 1.17 -0.73; Mo -1.45 1.13 -0.75; Mo 0.36 -1.09 -1.79; Mo -2.38 -1.08 -1.84; Mo -0.60 1.15 -3.10; Mo 1.30 -3.31 -0.74; Mo -1.44 -3.32 -0.74; Mo 3.08 -1.07 -1.83; Mo 0.36 3.37 -1.83; Mo 2.14 1.15 -3.11"}}, "clean_surface": {"work_function_eV": {"r²SCAN+rVV10": 4.17, "PBEsol": 4.17, "RPBE": 3.91}, "top_layer's_d_band_centre_from_the_Fermi_level_eV": {"r²SCAN+rVV10": {"Mo": -0.21}}, "largest_Hirshfeld_moment_of_an_atom_muB": {"r²SCAN+rVV10": 0.22, "PBEsol": 0.0, "RPBE": 0.0}}, "free_atom": {"moment_muB": {"r²SCAN+rVV10": 1.0, "PBEsol": 1.0, "RPBE": 1.0}}, "notes_on_the_results": {"doubts": ["The clean slab is magnetic in r²SCAN+rVV10 (up to 0.22 μB on an atom), but not in PBEsol and RPBE. That magnetism may be an error of the functional, which its values then carry."]}, "run_times": ["r²SCAN+rVV10 relaxation of a bulk metal in the DFT code (1 atoms): 9 s on 8 vCPUs (AMD EPYC).", "r²SCAN+rVV10 relaxation of a clean slab (84 atoms): 2,131 s on 16 vCPUs (AMD EPYC).", "search for sites and paths on the learned potential PET-MAD-S v1.6.0 (85 atoms): 152 s on 8 vCPUs (Intel Xeon).", "r²SCAN+rVV10 single points that steer the search in the DFT code, 5 runs (85 atoms): 12 to 22 s each on one H100.", "search for sites and paths on the learned potential PET-MAD-S v1.6.0, corrected to the DFT points so far, 4 runs (85 atoms): 181 to 232 s each on 8 vCPUs (AMD EPYC, Intel Xeon).", "r²SCAN+rVV10 points that settle a minimum, and its search for lower states, in the DFT code, 2 runs (85 atoms): 121 to 127 s each on one H100.", "r²SCAN+rVV10 points that settle a saddle, and its search for lower states, in the DFT code, 2 runs (85 atoms): 128 to 188 s each on one H100.", "r²SCAN+rVV10 single point of a clean slab, with the search for lower states, in the DFT code (84 atoms): 144 s on one H100.", "r²SCAN+rVV10 states of a free atom in the DFT code (1 atoms): 43 s on 8 vCPUs (AMD EPYC).", "r²SCAN+rVV10 single points for the adatom's vibrations in the DFT code, 3 runs (85 atoms): 65 to 69 s each on one H100.", "PBEsol relaxation of a bulk metal in the DFT code (1 atoms): 7 s on 8 vCPUs (AMD EPYC).", "PBEsol relaxation of a clean slab, 2 runs (84 atoms): 53 to 301 s each on 16 vCPUs (AMD EPYC).", "PBEsol single point of a clean slab, with the search for lower states, in the DFT code (84 atoms): 26 s on one H100.", "PBEsol states of a free atom in the DFT code (1 atoms): 8 s on 8 vCPUs (AMD EPYC).", "PBEsol points that settle a minimum, and its search for lower states, in the DFT code, 2 runs (85 atoms): 34 to 67 s each on one H100.", "PBEsol points that settle a saddle, and its search for lower states, in the DFT code, 2 runs (85 atoms): 41 to 67 s each on one H100.", "RPBE relaxation of a bulk metal in the DFT code (1 atoms): 7 s on 8 vCPUs (AMD EPYC).", "RPBE relaxation of a clean slab, 2 runs (84 atoms): 43 to 375 s each on 16 vCPUs (AMD EPYC).", "RPBE single point of a clean slab, with the search for lower states, in the DFT code (84 atoms): 28 s on one H100.", "RPBE states of a free atom in the DFT code (1 atoms): 10 s on 8 vCPUs (AMD EPYC).", "RPBE points that settle a minimum, and its search for lower states, in the DFT code, 2 runs (85 atoms): 38 to 58 s each on one H100.", "RPBE points that settle a saddle, and its search for lower states, in the DFT code, 2 runs (85 atoms): 38 to 53 s each on one H100."]}